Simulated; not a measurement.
{"film": "amorphous In–Ga–Zn oxide (In:Ga:Zn = 1:1:4)", "defect": "one H in an oxygen vacancy", "series": "Single H atoms in oxygen vacancies in amorphous In–Ga–Zn oxide (In:Ga:Zn = 1:1:4), from site to site", "method": "Plane-wave PAW DFT in our DFT code, at the one k-point (¼, ¼, ¼) and at the film's own fixed lattice. r²SCAN found the structures, with the middle of a smooth cutoff at 330 eV in the searches and then at 540 eV. HSE06, DD-PBE0 and HISS are single points at those structures, at 510 eV. DD-PBE0 has 1/ε∞ = 0.272 of exact exchange, by the film's calculated ε∞, and HISS is a double range-separated hybrid. An even number of electrons was relaxed without spin, and then tested for a lower magnetic state in r²SCAN, but in the hybrids only at saddles with a narrow gap. \"HSE06, relaxed\" is no single point, but has each structure converged again in HSE06. At each charge DFT relaxed starting structures about the site, and for a full shell that stayed there a learned potential proposed more. The lowest form at the site was taken, which needn't be the lowest in the cell. Where hops were searched, it then settled, step by step, into any lower minimum that it reaches with its electrons kept, either over less than 0.2 eV or, if that minimum is no hop away, by a way no higher than its lowest hop. Values are for the settled form unless they say otherwise. Only forms with the H on metal were searched, and a hydroxyl beside trapped electrons may lie lower. Further electrons count as the defect's if a metal within 4.2 Å of the H has a good share of them, so their trap may be a new bond beside it. Some starts at −1 moved metals or an O by 1 to 3 Å to make room for one, and how fast such a form arises is unknown. The learned potential followed up only the first round of those starts, and only where that gave a new or lower form. A formation energy has the Fermi level at the conduction edge, counts O from ½O₂ and H from ½H₂ at rest, and has Kumagai and Oba's correction for a charge's images. A level (q/q′) is the Fermi level at which those charges tie. Levels are counted from the same method's conduction edge in the perfect cell, with its atoms at rest, so a negative one is in the gap and a positive one in the band. That edge is at Γ, from a 2×2×2 mesh. Electrons that spread over more than a quarter of the atoms are the band's, and give no value. Atoms' shares and charges, lengths and harmonic wavenumbers are r²SCAN's. A free energy adds the ideal gas and three modes for each atom that comes or goes, and no other change in the film's vibrations or edges. To see whether the glass itself had relaxed, each full shell's form was undone, with any missing O put back in the best of up to 25 holes. A form one hop away wasn't, and may include such a gain. It's the end of one of the lowest few hops, and others may end lower. In, Ga and Zn count as bonded to O within 2.65, 2.35 and 2.5 Å, and to H within 2.45, 2.2 and 2.25. A bond to O is broken or made if it passes that by 0.15 Å on both sides. Coordinates are in Å from the O, the vacant site, the H or the middle of two H.", "film's_making": "The film is modelled by 6 cubic, periodic and stoichiometric cells of 156 atoms, with no surface and no hydrogen of their own. A learned potential cooled each from a melt, at 10 K/ps from 1,900 to 700 K, at no pressure. 2 more of this film's cells were dropped for beginning to crystallise. r²SCAN relaxed the cells to zero pressure, though a cube keeps a shear stress of about 1 GPa, and aged them: it put a vacancy (neutral, and +2) or a proton at each O, or a hydride beside each metal atom, relaxed, undid that and relaxed again, and kept any form that was over 0.04 eV lower with no O–O or metal–metal bond. A wider search can still find lower ones. A sputtered or ALD film isn't made so, and its structure may differ.", "known_errors": "At 34 sites r²SCAN's search was repeated with twice the effort and another seed. Of their 60 forms, 49 kept their energy within 0.05 eV. Seven came out lower, by up to 0.4 eV (about 30% of r²SCAN's gap), and four higher, by up to 0.75. Forms in five compositions were relaxed again in cells eight times as large, in r²SCAN at the lower cutoff and with no new search. Some bare vacancies then gave their electrons to the band, and fell by 0.4 to 1.5 eV (30% of r²SCAN's gap or more), so the small cell can hold forms that a film wouldn't. They were all three neutral ones whose filled level lay within 0.3 eV of the conduction edge, three of 13 from there to 0.7, and seven of nine at +1 within 0.6, but none of 13 deeper forms. With electrons kept at the defect, 39 levels moved by 0.05 eV (root mean square; 4% of that gap), and 81 formation energies by 0.06, but 20 others, in which more than five atoms move over 0.5 Å, by 0.18 (15%). At the same structures, 16 r²SCAN levels differed in VASP by 0.04 eV, and 40 formation energies by 0.07 (root mean squares; 3 and 5% of the gap). From each method's conduction edge, 29 levels lay on average 0.57 eV higher in r²SCAN than in the RPA with G₀W₀'s edge, and 0.40 higher in HSE06 (19 and 14% of G₀W₀'s gap). DD-PBE0's and HISS's differed from the RPA's by 2 and 5% of it (root mean squares), though their gaps are 17% wider. Those tests were made before starts that rearrange the film were added at −1. With about twice the starts, that form's energy then stayed within 0.05 eV at 11 of 16 sites, fell at two, by up to 0.7 eV (about half of r²SCAN's gap), and rose at three, by up to 0.5. In cells eight times as large, 20 forms with two electrons trapped beside one H were relaxed again too. Five of the nine whose filled level lay over r²SCAN's conduction edge or within 0.3 eV of it gave them to the band, but none of 11 deeper ones. With their electrons kept, their levels moved by 0.05 eV (root mean square; 3% of r²SCAN's gap). ", "lab_check": "We found no measured thermodynamic level or formation energy of this defect in an amorphous film, so those and their trends with composition are unchecked. In crystalline ZnO, r²SCAN makes H on an O site a shallow donor, as is observed. Five of hydrogen's harmonic wavenumbers in crystalline ZnO and In₂O₃ were 5.3% from measured ones in r²SCAN (root mean square, with the stretches' anharmonicity taken out), which just misses our bar of 5%. This defect's two were 8% low and 5% high. HSE06's gap of amorphous InGaZnO₄ is 21% under measured ones, and DD-PBE0's and HISS's are 8 to 9% over.", "cell": {"atoms": "In12 Ga12 Zn48 O84", "side_Å": 12.55, "film's_density_g/cm³": 5.7}, "site": "cell 5, site 98 (InZn3), an O that was chosen at random, apart from its cell's others", "that_O_in_the_perfect_film": {"its_metals_(and_how_many_O_each_has)": "Zn at 1.87 Å (4 O), Zn at 1.92 Å (4 O), Zn at 1.93 Å (4 O), In at 2.24 Å (6 O)", "Bader_charge_e": -1.29, "electron's_potential_energy_over_the_mean_at_O_eV": -0.01, "atoms_within_3.5_Å_xyz": "O 0.00 0.00 0.00; Zn -0.78 0.62 1.58; Zn -1.11 -1.09 -1.12; Zn 0.74 1.38 -1.12; In 0.99 -1.87 0.75; O -0.24 -1.24 2.42; O -0.47 -2.79 -0.48; O 2.17 2.07 -0.06; O -2.53 0.16 -1.62; O -0.68 2.09 -2.23; O 0.59 1.76 2.62; O 2.34 -1.98 -1.03; O 2.70 -0.95 1.54; O -0.26 -1.25 -3.01; O 2.10 0.68 -2.41"}, "cell's_gap_eV": {"r²SCAN": 1.16, "HSE06": 2.33, "DD-PBE0": 3.24, "HISS": 3.21, "HSE06, relaxed": 2.36}, "calculated_static_permittivity_in_the_correction": 12.2, "charges": [{"charge": "+1", "starting_structures": "23", "hydrogen_is": "H on metal", "hydrogen": [{"nearest_O_Å": 2.669, "its_metals": "Zn at 1.69 Å (3 O), Zn at 1.81 Å (3 O), Zn at 1.84 Å (3 O)", "Bader_charge_e": -0.46}], "from_the_chosen_site_Å": 0.36, "film's_change": {"furthest_move": "Zn by 0.75 Å", "move_over_0.5_Å": "1 Zn and 2 O", "bonds_broken": "1 Zn–O", "bonds_made": "1 Zn–O"}, "atoms_within_3.5_Å_xyz": "H 0.00 0.00 0.00; Zn -0.61 0.34 1.54; Zn 0.94 1.05 -1.13; Zn -0.88 -1.23 -1.05; O -2.46 -0.17 -1.02; O -0.13 -1.48 2.31; In 1.20 -2.37 0.89; O 2.33 1.57 0.02; O -0.45 1.61 -2.32; O -0.28 -2.96 -0.42; O 0.73 1.42 2.60; O -0.05 -1.54 -2.90; O 2.33 0.35 -2.38; O 2.48 -2.21 -0.87; O -2.08 1.15 2.51", "H's_wavenumbers_cm⁻¹": [1376, 1067, 625], "formation_energy_eV": {"r²SCAN": 3.0, "HSE06": 3.1, "DD-PBE0": 3.53, "HISS": 3.82, "HSE06, relaxed": 3.12}, "of_which_the_images'_correction_in_r²SCAN_eV": 0.11, "a_lower_form_one_hop_away": {"hop": "from H on metal to a hydroxyl", "barrier_in_r²SCAN_eV": 1.47, "formation_energy_eV": {"r²SCAN": 2.4, "HSE06": 2.45, "DD-PBE0": 2.89, "HISS": 3.27, "HSE06, relaxed": 2.48}}, "to_add_for_a_free_energy_eV": {"for its H, against 0.05 bar of H₂": {"100 °C": 0.31}, "note": "Those two gases can't be in equilibrium together. In H₂, water sets a far lower potential for O, which wasn't calculated."}}, {"charge": "0", "starting_structures": "8, of which 7 gave electrons to the conduction band", "hydrogen_is": "H on metal", "hydrogen": [{"nearest_O_Å": 2.601, "its_metals": "Zn at 1.64 Å (3 O), In at 2.13 Å (6 O)", "Bader_charge_e": -0.4}], "trapped_electrons": {"of_the_highest_filled_level": "Zn with 3 O has 19% (and gains 0.36 e), Zn with 3 O has 15% (and gains 0.24 e), Zn with 3 O has 6% (and gains 0.22 e)", "closest_of_those_metals": "Zn–Zn at 2.64 Å, against 3.09 in the perfect film"}, "from_the_chosen_site_Å": 2.3, "film's_change": {"furthest_move": "O by 0.37 Å"}, "trapped_electrons'_Kohn–Sham_level_eV": {"r²SCAN": -0.09, "HSE06": -0.74, "DD-PBE0": -1.58, "HISS": -1.33, "HSE06, relaxed": -0.66}, "formation_energy_eV": {"r²SCAN": 4.21, "HSE06": 4.15, "DD-PBE0": 4.21, "HISS": 4.63, "HSE06, relaxed": 4.14}}, {"charge": "−1", "starting_structures": "71, of which 36 gave electrons to the conduction band, 5 trapped their charge elsewhere in the film and 3 went to another place or bonding", "hydrogen_is": "H on metal", "hydrogen": [{"nearest_O_Å": 2.795, "its_metals": "Zn at 1.75 Å (3 O), Zn at 1.76 Å (3 O), Zn at 2.00 Å (2 O)", "Bader_charge_e": -0.48}], "trapped_electrons": {"of_the_highest_filled_level": "In with 3 O has 22% (and gains 0.69 e), Zn with 2 O has 14% (and gains 0.37 e)", "closest_of_those_metals": "In–Zn at 2.57 Å, against 3.27 in the perfect film"}, "from_the_chosen_site_Å": 0.28, "film's_change": {"furthest_move": "In by 3.34 Å", "move_over_0.5_Å": "1 In, 5 O and 5 Zn", "bonds_broken": "4 In–O and 4 Zn–O", "bonds_made": "2 In–O, 1 Ga–O and 3 Zn–O"}, "atoms_within_3.5_Å_xyz": "H 0.00 0.00 0.00; Zn 0.84 1.11 -1.06; Zn -0.92 -1.08 -1.04; Zn -1.25 -0.09 1.56; In 1.21 -2.29 0.84; O -0.05 -1.49 2.36; O 2.26 1.76 0.04; O -2.51 -0.07 -1.42; O -0.30 -2.88 -0.46; O -0.48 1.80 -2.29; O -0.16 -1.38 -2.91; O 2.25 0.44 -2.32; O 0.87 1.60 2.82; O -1.96 1.43 2.36; O 2.53 -2.20 -0.96; O 2.82 -1.24 1.64", "H's_wavenumbers_cm⁻¹": [1246, 1047, 594], "trapped_electrons'_Kohn–Sham_level_eV": {"r²SCAN": -0.07, "HSE06": -0.71, "DD-PBE0": -1.52, "HISS": -1.19, "HSE06, relaxed": -0.76}, "formation_energy_eV": {"r²SCAN": 4.35, "HSE06": 4.03, "DD-PBE0": 3.73, "HISS": 4.32, "HSE06, relaxed": 3.98}, "of_which_the_images'_correction_in_r²SCAN_eV": 0.12, "to_add_for_a_free_energy_eV": {"note": "Those two gases can't be in equilibrium together. In H₂, water sets a far lower potential for O, which wasn't calculated."}}], "level_(+1/−1)_from_the_conduction_edge_eV": {"r²SCAN": 0.67, "HSE06": 0.46, "DD-PBE0": 0.1, "HISS": 0.25, "HSE06, relaxed": 0.43}, "that_level_with_the_lower_forms_one_hop_away_eV": {"r²SCAN": 0.97, "HSE06": 0.79, "DD-PBE0": 0.42, "HISS": 0.52, "HSE06, relaxed": 0.75}, "stable_charge_at_the_conduction_edge,_before_any_hop": {"r²SCAN": "+1", "HSE06": "+1", "DD-PBE0": "+1", "HISS": "+1", "HSE06, relaxed": "+1"}, "those_methods_agree_on_it": true, "formation_energy_of_this_site's_vacancy_with_no_H,_before_any_settling_elsewhere,_by_charge_eV": {"+2": {"r²SCAN": 3.7, "HSE06": 4.06, "DD-PBE0": 4.9, "HISS": 5.22, "HSE06, relaxed": 4.12}, "0": {"r²SCAN": 3.25, "HSE06": 3.08, "DD-PBE0": 3.15, "HISS": 3.6, "HSE06, relaxed": 3.08}}, "energy_of_filling_it_from_H₂,_for_each_H,_with_electrons_at_the_conduction_edge_eV": {"from charge 0 to +1": {"r²SCAN": -0.25, "HSE06": 0.01, "DD-PBE0": 0.38, "HISS": 0.22, "HSE06, relaxed": 0.04}, "from charge +2 to +1": {"r²SCAN": -0.7, "HSE06": -0.96, "DD-PBE0": -1.37, "HISS": -1.4, "HSE06, relaxed": -1.0}}, "notes": ["At charge 0, in r²SCAN, the highest filled level lies over the conduction edge or within 0.6 eV of it, so in a larger cell the band may take its electrons.", "At charge −1, in r²SCAN, the highest filled level lies over the conduction edge or within 0.3 eV of it, so in a larger cell the band may take its electrons.", "At charge −1, the film doesn't go back once the defect is undone, but in r²SCAN stays 0.40 eV over where it began."], "note_on_the_runs": "A run of rough relaxations has up to four, with the time of all and the steps of the longest.", "run_times": ["rough r²SCAN relaxations of a search, in our DFT code, 14 runs (156 atoms): 44 to 295 s each on 8 vCPUs (AMD EPYC, Intel Xeon).", "relaxations with a learned potential, and not DFT, 2 runs (156 atoms): 5 to 6 s each on one shared H100.", "rough r²SCAN relaxations of a search, in our DFT code, 30 runs (156 atoms): 172 to 1,899 s each on 4 vCPUs (AMD EPYC, Intel Xeon).", "r²SCAN relaxation and single point, in our DFT code, 5 runs (156 atoms): 150 to 460 s each on 8 vCPUs (AMD EPYC).", "single points in HSE06, DD-PBE0, HISS, with the search for lower states, in our DFT code, 2 runs (156 atoms): 36 to 47 s each on one H200.", "HSE06 relaxation and single point, in our DFT code, 2 runs (156 atoms): 18 to 21 s each on one H200.", "r²SCAN force constants by finite differences, in our DFT code, 3 runs (156 atoms): 142 to 230 s each on 8 vCPUs (AMD EPYC).", "single points in HSE06, DD-PBE0, HISS, with the search for lower states, in our DFT code (156 atoms): 166 s on one H100.", "HSE06 relaxation and single point, in our DFT code (156 atoms): 70 s on one H100.", "single points in HSE06, DD-PBE0, HISS, with the search for lower states, in our DFT code (156 atoms): 629 s on 16 vCPUs (AMD EPYC).", "HSE06 relaxation and single point, in our DFT code (156 atoms): 395 s on 16 vCPUs (AMD EPYC).", "the molecule O₂ in each method, in our DFT code (2 atoms): 50 s on one H200.", "the molecule H₂ in each method, in our DFT code (2 atoms): 51 s on one H200.", "r²SCAN relaxation and single point, in our DFT code (156 atoms): 14 s on one H200.", "single points in r²SCAN, HSE06, DD-PBE0, HISS, with the search for lower states, in our DFT code (156 atoms): 105 s on one H200.", "single points in HSE06, with the search for lower states, in our DFT code (156 atoms): 33 s on one H200."]}